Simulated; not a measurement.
{"formula": "Sr2Ge3O8", "space_group": "C2/m", "property": "point defect", "of": {"defect": "Li on Sr's site"}, "method": {"name": "HSE06 supercell at one k-point, with the atoms held where r²SCAN left them after a search in PBEsol, and corrected for its size", "program": "VASP 6.6.1, with our DFT code for the band gap and the permittivities, and pydefect 0.10.1 for the correction"}, "notes": ["Charges from +3 to −1 were calculated, in a supercell of 78 atoms whose images lie 9.9 Å apart. There, at one mean-value k-point, away from Γ, VASP relaxed 14 defect structures with PBEsol, and then, with r²SCAN, the best at each charge that the defect held. A relaxation stops, often at its first step in the second functional, once it is predicted to gain under 4 meV more in the first or 8 meV in the second, and that gain is counted. One that runs out of steps may have up to 50 meV left. The size correction (after Kumagai and Oba) uses a static permittivity of 8.1 to 15.4 by axis.", "This Li has no valence electron left to give once the defect's charge is −1, so at +1 the further holes are on the host's atoms. Only the nearest neighbours are listed, so longer bonds may be left out.", "The remaining notes are on the crystal's structure and ground state.", "The gap in r²SCAN is typically 20 to 30% too narrow, by our tests."], "caution": "Some of these results are doubtful; see the notes after them.", "values": {"host_band_gap_eV": 4.67, "stable_charges": null, "transition_levels": [{"charges": "+2/+1", "above_valence_band_eV": null, "below_conduction_band_eV": null}, {"charges": "+1/0", "above_valence_band_eV": null, "below_conduction_band_eV": null}, {"charges": "0/-1", "above_valence_band_eV": 1.01, "below_conduction_band_eV": 3.65}]}, "structure": {"cell": {"a": 11.768, "b": 5.973, "c": 4.969, "beta": 109.83}, "sites": [["Sr", "4i", 0.2778, 0, 0.8312], ["Ge", "2a", 0, 0, 0], ["Ge", "4h", 0, 0.2639, 0.5], ["O", "4i", 0.0936, 0, 0.3969], ["O", "4i", 0.3983, 0, 0.5256], ["O", "8j", 0.0904, 0.218, 0.8828]], "relaxed_in": "r²SCAN", "starting_structure": "a calculated one from the Alexandria database"}, "ground_state": {"method": "r²SCAN", "program": "our DFT code", "energy_above_hull_meV_per_atom": 51, "magnetic_order": "none"}, "notes_on_the_results": {"notes": ["VASP then ran HSE06 on four of the defect's structures and on the perfect cell, with the atoms held. Those are the states that were stable in r²SCAN or might become so, and the hybrid hasn't tested any other charge. The valence-band top is the perfect cell's highest level, moved by r²SCAN's step from its k-point to the true top, and the gap of 4.7 eV is HSE06's by our DFT code.", "The study in r²SCAN has these doubts. The closed shell at a charge of +1 came out unstable beside a stable open one, from whose structure it wasn't started. So a lower form or spin of it may have been missed, and its energy and levels aren't settled. The hybrid ran only on its structures, so a level beside a charge of +1 isn't settled here either.", "As the Fermi level rises through the gap, the defect's charge seems to go from +2 to +1, then 0, then −1. (+2/+1) isn't settled, and came out 0.68 eV above the valence-band top and 3.99 eV below the conduction-band bottom. (+1/0) isn't settled, and came out 0.82 eV above the valence-band top and 3.84 eV below the conduction-band bottom. (0/−1) lies 1.01 eV above the valence-band top and 3.65 eV below the conduction-band bottom.", "Counting from the valence-band top, the study from r²SCAN's energies, in the same gap, has (+2/0) at 0.67 eV; (0/−1) at 1.19 eV. Not all of that study's levels are settled.", "At a charge of −1, it has 3 O at 1.91 Å, where Sr had 6 O at 2.40 to 2.65 Å (of which 3 O are now 3.34 to 3.64 Å away), and lies 1.0 Å off the site. At a charge of 0, with one unpaired electron and 87% of the atoms' spin on two O, it has 3 O at 1.90 Å, where Sr had 6 O at 2.40 to 2.65 Å (of which 3 O are now 3.44 to 3.55 Å away), and lies 1.1 Å off the site. At a charge of +1, it has 3 O at 1.90 to 2.14 Å, where Sr had 6 O at 2.40 to 2.65 Å (of which 3 O are now 3.00 to 3.46 Å away), and lies 0.7 Å off the site, and one O atom has moved 1.2 Å off its site, and two O have formed a bond of 1.51 Å. At a charge of +2, with one unpaired electron and 89% of the atoms' spin on two O, it has 3 O at 1.87 to 2.10 Å, where Sr had 6 O at 2.40 to 2.65 Å (of which 3 O are now 3.18 to 3.37 Å away), and lies 0.8 Å off the site, and one O atom has moved 1.2 Å off its site, and two O have formed a bond of 1.51 Å.", "At a charge of +2, HSE06 leaves a force of 0.8 eV/Å, net of any in the perfect cell, on an atom, so that state might gain up to some tenths of an eV by relaxing.", "HSE06 often makes so wide a gap too narrow, by a few tenths of an eV or, in the widest, by over 2 eV, so levels may lie further from one edge or both than is given, and one just inside the true gap may be missed."], "on_the_method": {"known_error": "Only two deep acceptors' levels were checked, which were 0.06 and 0.13 eV deeper than measured."}}, "run_times": {"this_property": ["Our DFT code, r²SCAN single point (13 atoms, 60 k-points): 10 s on 4 vCPUs (Intel Xeon).", "Our DFT code, HSE06 single point with band energies (13 atoms, 32 k-points, bands at 2 k-points): 39 s on 16 vCPUs (Intel Xeon).", "Our DFT code, r²SCAN single point with band energies (13 atoms, 135 k-points, bands at 4 k-points): 15 s on 4 vCPUs (Intel Xeon).", "Our DFT code, r²SCAN DFPT Γ-point phonons, permittivity and Born charges with their ground state (13 atoms, 60 k-points, further k-points of its own for the field's response): 25 s on 16 vCPUs (AMD EPYC).", "pydefect, finite-size charge corrections, 17 runs: 2 s each on 4 vCPUs, summing to 34 s.", "Its runs, timed or not, include those on the perfect crystal, and the semilocal search for the defect's structures."]}}